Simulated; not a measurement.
{"formula": "BaCa2Si3O9", "space_group": "P-1", "property": "Seebeck coefficient against doping and temperature", "of": {"carriers": "holes"}, "method": {"name": "Boltzmann equation at a constant relaxation time, on HSE06's bands with spin–orbit coupling, as our own script fitted them to its levels and r²SCAN's", "program": "The DFT code and BoltzTraP2 26.3.1", "known_error": "In our only tests with gaps over 1 eV in r²SCAN, on three oxides and TiCoSb, whose gaps reach 2.2 eV, it fell short of all 14 measured coefficients, typically by a third. Our checks add no k-points between the lines that a note describes, so a value can occasionally be off by several times what they show, above all where many bands cross near an edge, as in a supercell."}, "notes": ["Each mass is that of one parabolic band with as many holes and the same conductivity or Seebeck coefficient.", "While one sign of carrier conducts, the coefficient depends on how the relaxation time changes with energy, and not on its length. The second set of values has scattering in proportion to the density of states, which in doped crystals missed measurements by more, nearly always falling short, and sometimes had the wrong sign.", "The highest power factor is sought among the dopings of 10¹⁷ to 10²¹ per cm³ that give the coefficient the carriers' own sign, and leave the Fermi level within 0.5 eV of the gap.", "Doping only moves the Fermi level in the static crystal's bands, which is crude at 10²¹ per cm³. Phonon drag and polarons are left out, and whether the crystal can be so doped or so heated isn't calculated.", "The remaining notes are on the crystal's structure and ground state.", "The gap in r²SCAN is typically 20 to 30% too narrow, by our tests."], "caution": "Some of these results are doubtful; see the notes after them.", "structure": {"cell": {"a": 6.693, "b": 6.759, "c": 9.622, "alpha": 88.28, "beta": 69.79, "gamma": 77.73}, "sites": [["Ba", "2i", 0.1691, 0.4515, 0.1514], ["Ca", "2i", 0.2261, 0.9379, 0.8277], ["Ca", "2i", 0.2749, 0.2208, 0.4891], ["Si", "2i", 0.2306, 0.7351, 0.4809], ["Si", "2i", 0.2917, 0.9413, 0.1951], ["Si", "2i", 0.3766, 0.4036, 0.7764], ["O", "2i", 0.0385, 0.6407, 0.5866], ["O", "2i", 0.138, 0.8618, 0.3548], ["O", "2i", 0.1534, 0.0087, 0.0892], ["O", "2i", 0.2275, 0.601, 0.8755], ["O", "2i", 0.2337, 0.2669, 0.7366], ["O", "2i", 0.337, 0.8729, 0.5557], ["O", "2i", 0.4001, 0.1134, 0.2328], ["O", "2i", 0.4252, 0.5454, 0.3722], ["O", "2i", 0.4826, 0.7298, 0.1242]], "relaxed_in": "r²SCAN", "starting_structure": "a measured one from the Crystallography Open Database"}, "values": {"net_doping_per_cm3": [1e+18, 1e+19, 1e+20, 1e+21], "seebeck_coefficient_microvolt_per_K": {"300 K": [731, 532, 333, 122], "600 K": [740, 542, 342, 128], "900 K": [742, 543, 344, 129]}, "seebeck_coefficient_with_scattering_by_density_of_states_microvolt_per_K": {"300 K": [752, 554, 354, 140], "600 K": [751, 553, 353, 137], "900 K": [748, 550, 350, 134]}, "seebeck_coefficient_by_axis_microvolt_per_K": {"best conducting": {"300 K": [732, 533, 334, 122], "600 K": [740, 542, 342, 127], "900 K": [741, 542, 342, 128]}, "second": {"300 K": [692, 494, 295, null], "600 K": [732, 534, 335, 131], "900 K": [757, 559, 360, 159]}, "third": {"300 K": [null, null, null, null], "600 K": [null, null, null, null], "900 K": [null, null, null, null]}}, "conductivity_over_relaxation_time_1e18_per_ohm_m_s": {"300 K": [0.0074, 0.073, 0.73, 6.8], "600 K": [0.0056, 0.056, 0.55, 4.9], "900 K": [0.0043, 0.043, 0.42, 3.6]}, "conductivity_over_relaxation_time_by_axis_1e18_per_ohm_m_s": {"best conducting": {"300 K": [0.021, 0.21, 2.1, 20], "600 K": [0.016, 0.16, 1.6, 14], "900 K": [0.012, 0.12, 1.2, 11]}, "second": {"300 K": [0.00056, 0.0055, 0.054, null], "600 K": [0.00035, 0.0035, 0.034, 0.29], "900 K": [0.00027, 0.0027, 0.027, 0.23]}, "third": {"300 K": [null, null, null, null], "600 K": [null, null, null, null], "900 K": [null, null, null, null]}}, "fermi_level_below_the_valence_band_top_eV": {"300 K": [-0.18, -0.12, -0.06, 0.02], "600 K": [-0.38, -0.26, -0.14, -0.01], "900 K": [-0.6, -0.42, -0.24, -0.04]}, "conductivity_mass_in_electron_masses": {"300 K": [3.8, 3.8, 3.9, 4.2], "600 K": [5.0, 5.0, 5.1, 5.8], "900 K": [6.6, 6.6, 6.7, 7.7]}, "seebeck_mass_in_electron_masses": {"300 K": [6.3, 6.3, 6.1, 4.6], "600 K": [3.4, 3.4, 3.3, 2.4], "900 K": [2.3, 2.3, 2.2, 1.7]}, "highest_power_factor_over_relaxation_time_1e10_W_per_m_K2_s": {"300 K": 13, "600 K": 10, "900 K": 7.8}, "doping_at_that_power_factor_per_cm3": {"300 K": 5e+20, "600 K": 5e+20, "900 K": 5e+20}, "seebeck_coefficient_at_that_power_factor_microvolt_per_K": {"300 K": 192, "600 K": 200, "900 K": 205}, "gap_of_these_bands_eV": 6.51}, "ground_state": {"method": "r²SCAN", "program": "dft", "energy_above_hull_meV_per_atom": 0, "magnetic_order": "none"}, "notes_on_the_results": {"notes": ["The bands are r²SCAN's, corrected by a fit to HSE06's own levels at 37 k-points. Near the edges the fit misses a point that is left out of it by about 1 meV, on average.", "The bands have a gap of 6.51 eV, against a gap of 5.50 eV in r²SCAN with spin–orbit coupling.", "Within 0.3 eV of their top, the valence bands have maxima at Γ (one valley).", "The sums count the calculated bands' states within 1.2 eV of the band edges, with BoltzTraP2's limit on the Fermi function's argument (fd._FD_XMAX) set to 60. For the second set, our script finds the mean squared velocity at each energy in bins of 0.005 meV, on up to eight randomly shifted k-meshes.", "BoltzTraP2 interpolated the bands from 1,556 k-points that symmetry leaves distinct, and misses further points near the edges by about 1 meV. The crystal's lattice planes lie up to 9.0 Å apart, so each k-point near a band edge was put on a line of 16 across the zone, at right angles to those planes. As a check, the sums were repeated with lines of half as many, and with a Fourier series that is smoother from one line to the next, each time with other random shifts. That changes the given tables of Seebeck coefficients and conductivities by 1% or less, with a coefficient's size taken as at least 86 μV/K and at most 500. The values along an axis are null wherever it conducts under 2% as well as the best, since the fit's errors of a few meV can exceed the bands' own dispersion along it.", "The values without an axis are for grains of all orientations side by side. In so low a symmetry the axes are the conductivity's principal ones, which are found anew at each doping and temperature. It can conduct under 5% as well along the second and along the third as it does at best, so the coefficient there is of little use."]}, "run_times": {"this_property": ["r²SCAN+SOC single point with band energies, 7 runs (30 atoms, 24 k-points): from 20 s (bands at 7 k-points) to 95 s (bands at 74 k-points) on 16 vCPUs (AMD EPYC), summing to 7.0 min.", "Gaussian-process model of a hybrid's correction to the bands, 3 runs: 2 to 3 s each on 4 vCPUs (AMD EPYC), summing to 8 s.", "HSE06+SOC single point with band energies, 4 runs (30 atoms, 12 k-points, light settings): from 81 s (bands at 6 k-points) to 94 s (bands at 9 k-points) on 32 vCPUs (AMD EPYC), summing to 5.8 min.", "r²SCAN+SOC single point with band energies, 16 runs (30 atoms, 24 k-points): from 68 s to 8.1 min (both of those: bands at 80 k-points) on 16 vCPUs (Intel Xeon), summing to 53 min.", "BoltzTraP2, band interpolation and Boltzmann transport, 3 runs (30 atoms, 15 bands): from 27 s to 49 s (both of those: 1,556 irreducible k-points) on 4 vCPUs (AMD EPYC), summing to 1.8 min.", "BoltzTraP2, band interpolation and search for valleys (30 atoms, 15 bands, 288 irreducible k-points): 4 s on 4 vCPUs (AMD EPYC).", "Together these used 19 vCPU-hours."]}}